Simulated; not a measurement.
{"formula": "MgFePt2", "space_group": "P4/mmm", "property": "plasma frequency and Fermi velocity", "method": {"name": "r²SCAN", "program": "The DFT code and BoltzTraP2 26.3.1", "known_error": "In our tests on 28 metals, its plasma frequencies missed the measured ones by 13% in the median and were mostly too high, most of all in the magnets Fe and FeSn, at 1.7 and 2.6 times the measured."}, "notes": ["BoltzTraP2 interpolated the bands from 3159 irreducible k-points. The sums over the Fermi surface are at 300 K, without spin–orbit coupling. The plasma frequency is Drude's, unscreened. All electrons are taken to have one mean free path λ, which isn't calculated. Correlations that make electrons heavier are left out.", "These are the figures of the magnetic order that is given, and can change much with that order.", "The remaining notes are on the crystal's structure and ground state.", "r²SCAN puts the magnetic metals Cr, Fe and Co too low in energy beside many of their compounds, so one that has been made can seem unstable, most of all where that element is among its competing phases.", "r²SCAN can give a metal moments that are too large, or that the real one lacks, and can choose the wrong order."], "caution": "The crystal's structure or ground state is in some doubt; see the notes after the results.", "structure": {"cell": {"a": 2.874, "c": 7.176}, "sites": [["Mg", "1a", 0, 0, 0], ["Fe", "1b", 0, 0, 0.5], ["Pt", "2h", 0.5, 0.5, 0.267]], "relaxed_in": "r²SCAN", "starting_structure": "a calculated one from the Alexandria database"}, "values": {"plasma_frequency_eV": 2.25, "rms_fermi_velocity_1e5_m_per_s": 3.49, "resistivity_times_mean_free_path_1e-16_ohm_m2": 38.1, "lowest_plasma_frequency_eV": 2.24, "highest_plasma_frequency_eV": 2.27, "resistivity_times_mean_free_path_along_best_axis_1e-16_ohm_m2": 38.0, "resistivity_times_mean_free_path_along_worst_axis_1e-16_ohm_m2": 38.5}, "ground_state": {"method": "r²SCAN", "program": "dft", "energy_above_hull_meV_per_atom": 31, "magnetic_order": "antiferromagnetic", "kind_of_order_is_decided_in_this_method": false}, "notes_on_the_results": {"notes": ["The plasma frequency is 2.24 eV in the ab plane and 2.27 along c, with a root mean square of 2.25. On their own k-mesh, these sums have 0.24 states per eV and atom at the Fermi level.", "The resistivity times λ is 38.0 × 10⁻¹⁶ Ω m² in the ab plane and 38.5 along c, with a harmonic mean of 38.1.", "The remaining notes are on the crystal's structure and ground state.", "The magnetic order is undecided, since the lowest states are too close to rank with confidence.", "Against the structure on which the magnetic orders were first compared, the lowest one's relaxation shifts atoms by up to 0.04 Å."]}, "run_times": {"this_property": ["r²SCAN single point with band energies, 14 runs (8 atoms, 1,728 k-points, spin-polarised): from 12 s (bands at 87 k-points) to 59 s (bands at 533 k-points) on 16 vCPUs, summing to 7.1 min.", "BoltzTraP2, band interpolation and Boltzmann transport, 5 runs (8 atoms, 14 bands): from 8 s (87 irreducible k-points) to 89 s (3,159 irreducible k-points) on 4 vCPUs (AMD EPYC), summing to 2.3 min.", "Together these used 2.0 vCPU-hours."]}}